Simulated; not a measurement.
{"material": "amorphous Si₇₄Mg₁₈Ti₈ oxide", "family": "silicate glasses and oxynitrides", "design": {"base": "Si", "second": "Ti", "second_percent": 8, "third": "Mg", "third_percent": 18, "fourth": null, "fourth_percent": 0, "nitrogen": 0}, "nominal_atomic_percent": {"Mg": 6.38, "O": 64.54, "Si": 26.24, "Ti": 2.84}, "method": "One cell of this glass, which learned potentials quenched from the melt and DFT then relaxed. One cell's values scatter about the glass's. Springs kept the hot anions from pairing. So fast a quench leaves more disorder than a real glass has, and the composition may really crystallise or unmix. VASP then calculated the cells in r²SCAN+rVV10 at one k-point, without spin. A cell counts as relaxed if no force is over 0.15 eV/Å. A learned potential proposes how the ions follow a strain or a field, and directions in which it slides are pinned. That can leave one cell's modulus a fifth too high. The moduli are Voigt's averages, an upper bound. Neighbours are counted within 1.32 times the cation's usual distance to its three nearest anions, and their means are over the cations. The mean bond length averages each kind of bond's median. The formation energy is from the elements' crystals and molecules, whose runs had their own cutoff and k-meshes, with no correction. The electrons' responses are plain r²SCAN's. The spectrum is of independent electrons on a finer mesh, with the empty bands raised by HSE06's shift. Tauc's line is fitted where α is 30,000 to 100,000 per cm, and no gap is given where it ends well below the cells' lowest transitions. The index is at 633 nm, from ε∞ in a finite field, with that spectrum's dispersion.", "check_against_measurements": {"summary": "Against measurements on dense films and bulk glasses of oxides and oxynitrides, this method's mean error, and its root-mean-square error in a change, were: density 1% low and 5% (45 cases); Young's modulus 18% low and 21% (29 cases); index 1% high and 3% (34 cases); dielectric constant κ 3% low and 37% (76 cases); Tauc gap 13% low and 23% (31 cases, and 1 with no value). Over amorphous materials of all sorts, they were 1% high and 2% for 50 bond lengths, and 1% high and 13% for 53 coordination numbers. No formation energy or thermal conductivity was compared.", "properties": {"density": {"bar": "met", "least_change_taken_as_resolved": "12%"}, "Young's modulus": {"bar": "missed, with an error in a change of 21% (23% among films), against a bar of 11% and 64% for predicting no change", "least_change_taken_as_resolved": "26%"}, "refractive index": {"bar": "missed, with an error in a change of 4.1% among films, against a bar of 3.5% and 19% for predicting no change", "least_change_taken_as_resolved": "7%"}, "dielectric constant κ": {"bar": "missed, with an error in a change of 37% (45% among films), against a bar of 15% and 90% for predicting no change", "least_change_taken_as_resolved": "57%"}, "Tauc gap": {"bar": "missed, with an error in a change of 23%, against a bar of 9% and 39% for predicting no change", "least_change_taken_as_resolved": "26%"}, "mean bond length": {"bar": "missed, with an error in a change of 2.7% among films, against a bar of 2% and 22% for predicting no change", "least_change_taken_as_resolved": "4%"}, "mean coordination number": {"bar": "missed, with an error in a change of 13% (15% among films), against a bar of 10% and 69% for predicting no change", "least_change_taken_as_resolved": "17%"}}}, "atoms_in_the_cell": {"Mg": 6, "O": 64, "Si": 26, "Ti": 3}, "density_g_per_cm3": 2.449, "youngs_modulus_gpa": 63.908, "mean_coordination": 4.171, "mean_bond_length_angstrom": 1.719, "formation_energy_ev_per_atom": -2.974, "static_dielectric_constant": 5.062, "refractive_index": 1.552, "tauc_gap_ev": 4.822, "bulk_modulus_gpa": 50.641, "shear_modulus_gpa": 24.777, "electronic_dielectric_constant": 2.37, "hse06_gap_between_levels_at_gamma_ev": 4.03, "failures": [], "structure_from_the_learned_potential": {"cubic_cell_side_angstrom": 11.138, "positions_angstrom": {"Mg": [[7.648, 2.819, 10.776], [3.452, 5.594, 7.46], [7.548, 8.702, 2.792], [0.726, 6.613, 6.89], [6.315, 0.278, 4.705], [9.408, 7.939, 5.974]], "O": [[3.856, 7.71, 11.038], [1.299, 6.154, 0.931], [10.121, 6.888, 10.774], [5.718, 8.234, 2.004], [6.694, 5.867, 5.052], [3.558, 7.516, 8.448], [8.242, 0.525, 4.902], [9.934, 10.088, 6.219], [6.285, 8.495, 4.389], [3.522, 8.954, 2.22], [4.335, 9.929, 4.315], [7.572, 7.658, 6.728], [2.688, 9.624, 9.681], [9.368, 0.18, 0.996], [4.211, 7.209, 4.085], [7.323, 10.522, 2.453], [2.482, 6.456, 5.981], [5.172, 7.283, 6.612], [3.355, 9.38, 6.627], [7.175, 7.034, 9.846], [0.365, 2.004, 1.184], [8.76, 5.188, 3.529], [5.642, 0.307, 6.523], [3.845, 3.282, 7.947], [1.627, 2.103, 3.612], [9.27, 1.618, 9.887], [0.991, 10.357, 7.783], [0.848, 0.192, 10.267], [9.409, 1.268, 7.261], [10.765, 6.676, 2.787], [8.325, 7.1, 1.75], [0.508, 4.185, 2.505], [6.707, 3.613, 3.847], [5.14, 0.479, 9.23], [10.11, 6.021, 6.165], [2.026, 2.284, 6.264], [4.075, 3.891, 10.472], [8.186, 5.367, 7.994], [8.435, 3.99, 5.836], [10.351, 3.975, 7.802], [2.739, 3.183, 1.492], [5.523, 1.357, 3.326], [7.464, 0.01, 8.493], [5.269, 5.277, 8.419], [9.813, 10.337, 8.875], [10.88, 1.226, 5.169], [2.06, 11.129, 5.079], [5.446, 3.383, 1.537], [4.264, 1.399, 0.318], [2.018, 8.562, 4.558], [5.554, 9.337, 8.151], [1.414, 7.291, 9.841], [1.571, 5.22, 7.94], [6.331, 3.022, 9.406], [2.04, 6.052, 3.443], [6.888, 0.699, 0.085], [7.705, 2.096, 1.899], [8.853, 7.854, 4.101], [10.771, 8.118, 7.479], [8.284, 4.649, 0.062], [0.283, 4.774, 10.123], [5.04, 10.017, 0.174], [1.32, 2.768, 8.773], [2.804, 0.817, 8.421]], "Si": [[2.92, 9.812, 5.114], [7.821, 0.492, 1.47], [2.836, 8.03, 9.833], [6.287, 2.565, 2.704], [6.469, 7.379, 5.548], [7.657, 4.638, 4.568], [5.942, 10.968, 7.979], [4.506, 8.746, 0.97], [2.663, 7.051, 4.516], [4.75, 8.592, 3.397], [9.2, 6.665, 3.08], [1.332, 2.83, 2.207], [2.54, 2.278, 7.809], [1.83, 10.85, 9.068], [0.871, 5.742, 2.42], [0.466, 6.278, 10.701], [4.405, 8.502, 7.43], [9.522, 0.546, 5.783], [5.33, 0.374, 10.807], [1.336, 1.423, 5.046], [8.938, 0.573, 8.63], [9.319, 4.833, 6.907], [4.118, 2.975, 0.686], [4.993, 3.778, 9.108], [10.674, 9.693, 7.648], [0.579, 4.189, 8.648]], "Ti": [[8.406, 6.338, 11.135], [6.831, 6.463, 8.222], [10.623, 1.005, 11.132]]}}, "structure_relaxed_by_dft": {"cubic_cell_side_angstrom": 11.148, "positions_angstrom": {"Mg": [[7.665, 2.839, 10.771], [3.453, 5.601, 7.468], [7.553, 8.698, 2.794], [0.724, 6.622, 6.902], [6.313, 0.294, 4.716], [9.405, 7.944, 5.995]], "O": [[3.863, 7.723, 11.048], [1.3, 6.169, 0.937], [10.132, 6.899, 10.782], [5.725, 8.247, 2.002], [6.699, 5.85, 5.084], [3.573, 7.52, 8.454], [8.238, 0.551, 4.92], [9.924, 10.103, 6.235], [6.295, 8.482, 4.389], [3.524, 8.963, 2.231], [4.36, 9.936, 4.323], [7.573, 7.66, 6.739], [2.692, 9.632, 9.671], [9.379, 0.173, 0.976], [4.217, 7.211, 4.088], [7.347, 10.523, 2.458], [2.488, 6.481, 5.998], [5.172, 7.291, 6.61], [3.366, 9.399, 6.639], [7.186, 7.053, 9.853], [0.362, 2.014, 1.175], [8.741, 5.191, 3.53], [5.644, 0.286, 6.529], [3.849, 3.285, 7.959], [1.617, 2.103, 3.609], [9.277, 1.63, 9.903], [0.984, 10.382, 7.779], [0.856, 0.205, 10.264], [9.423, 1.275, 7.276], [10.761, 6.671, 2.793], [8.33, 7.105, 1.751], [0.513, 4.192, 2.505], [6.701, 3.599, 3.857], [5.15, 0.469, 9.236], [10.11, 6.028, 6.185], [2.014, 2.297, 6.273], [4.087, 3.904, 10.48], [8.186, 5.366, 8.0], [8.453, 3.976, 5.839], [10.36, 3.973, 7.814], [2.745, 3.184, 1.491], [5.528, 1.34, 3.309], [7.477, 0.004, 8.499], [5.275, 5.288, 8.427], [9.822, 10.353, 8.893], [10.896, 1.212, 5.182], [2.086, 0.008, 5.086], [5.459, 3.381, 1.532], [4.27, 1.408, 0.305], [2.035, 8.586, 4.565], [5.57, 9.334, 8.163], [1.425, 7.293, 9.844], [1.573, 5.219, 7.941], [6.337, 3.018, 9.409], [2.027, 6.072, 3.46], [6.894, 0.7, 0.09], [7.719, 2.094, 1.902], [8.849, 7.848, 4.12], [10.778, 8.13, 7.493], [8.292, 4.673, 0.049], [0.288, 4.784, 10.13], [5.031, 10.035, 0.18], [1.322, 2.767, 8.788], [2.815, 0.82, 8.423]], "Si": [[2.941, 9.835, 5.122], [7.833, 0.488, 1.47], [2.846, 8.038, 9.836], [6.295, 2.558, 2.7], [6.473, 7.371, 5.554], [7.658, 4.623, 4.579], [5.953, 10.967, 7.988], [4.506, 8.761, 0.975], [2.667, 7.066, 4.527], [4.762, 8.594, 3.401], [9.199, 6.664, 3.088], [1.335, 2.835, 2.203], [2.541, 2.283, 7.816], [1.836, 10.864, 9.064], [0.869, 5.753, 2.425], [0.473, 6.288, 10.711], [4.414, 8.509, 7.436], [9.528, 0.554, 5.793], [5.336, 0.376, 10.815], [1.338, 1.429, 5.051], [8.946, 0.581, 8.645], [9.323, 4.829, 6.919], [4.126, 2.982, 0.682], [5.001, 3.784, 9.111], [10.679, 9.709, 7.659], [0.581, 4.19, 8.656]], "Ti": [[8.413, 6.366, 11.14], [6.834, 6.469, 8.235], [10.638, 1.005, 11.136]]}}, "run_times": ["melt and quench on the learned potential PET-MAD-S 1.6 (with VASP's single points, to correct its pressure), 6 runs (99 to 101 atoms): 6,391 to 7,716 s each on 4 vCPUs (AMD EPYC).", "r²SCAN+rVV10 relaxation in VASP, 6 runs (99 to 101 atoms): 350 to 1,284 s each on 16 vCPUs (AMD EPYC, Intel Xeon).", "r²SCAN response to a field in VASP, 4 runs (99 to 101 atoms): 1,536 to 3,238 s each on 16 vCPUs (AMD EPYC).", "r²SCAN+rVV10 force constants in VASP, 4 runs (99 to 101 atoms): 795 to 935 s each on 16 vCPUs (AMD EPYC, Intel Xeon).", "r²SCAN+rVV10 elastic constants in VASP, 6 runs (99 to 101 atoms): 700 to 1,388 s each on 16 vCPUs (AMD EPYC, Intel Xeon).", "HSE06 levels in VASP, 4 runs (99 to 101 atoms): 151 to 255 s each on 16 vCPUs (AMD EPYC, Intel Xeon).", "r²SCAN optical spectrum in VASP, 4 runs (99 to 101 atoms): 495 to 889 s each on 16 vCPUs (AMD EPYC).", "r²SCAN response to a field in VASP (again, by damped steps, as the Born charges had missed their sum rule), 2 runs (101 atoms): 1,793 to 2,005 s each on 16 vCPUs (AMD EPYC)."]}